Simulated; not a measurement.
{"subject": "Diffusion of one Ir adatom on Re(0001)", "series": ["Adatoms on Re(0001), in which the adatom changes", "Ir adatoms on metals' close-packed faces, in which the substrate's metal changes"], "substrate": "The cell has Re₆₄ and one adatom, in 11.01 × 11.01 Å at 60°, and is 22.2 Å high. It was cut from the hcp crystal (a = 2.752 Å in r²SCAN+rVV10, and r²SCAN+rVV10's c/a of 1.618), with close-packed rows along x, and its lowest 32 atoms are held. The clean slab was relaxed in each semilocal method, also from one random shake, which found nothing lower by over 0.02 eV. No other reconstruction was tried, whatever the real face does.", "method": {"r²SCAN+rVV10": "Plane-wave PAW in the DFT code, with a cutoff of 570 eV (the middle of a smooth one), 3 × 3 k-points centred on Γ, Gaussian smearing of 0.15 eV extrapolated to zero, and a dipole correction. Sites and saddles were run without spin, unless a test of each found a lower magnetic state. Each site and saddle is converged to 0.03 eV/Å on DFT's own forces, and each saddle's DFT curvature along its path is negative or nearly zero, unless a doubt says otherwise. Forces had an SCF tolerance of 1e-6 eV an atom, which is looser than the default. Each energy had the default, and the program's search for lower electronic states.", "PBEsol": "Converged in the same way at its own lattice constant (-0.0%), with a cutoff of 420 eV. Its points began at r²SCAN+rVV10's, and it had no search of its own for other sites or paths.", "RPBE": "Converged in the same way at its own lattice constant (+1.2%), with a cutoff of 420 eV. Its points began at r²SCAN+rVV10's, and it had no search of its own for other sites or paths.", "search": "The learned potential PET-MAD-S v1.6.0, corrected to this case's 14 r²SCAN+rVV10 points, proposed the structures. From 6 unlike places it found 2 sites and traced 2 paths between sites, and 1 exchange with one surface atom, of which DFT followed the lowest if it came within about 0.6 eV of the hops. Every energy here is DFT's, but which sites a saddle joins, and the stability of each point in other directions, rest on that corrected potential. An exchange that DFT didn't follow can still end far below the adatom's lowest site.", "left_out": "The energies have no zero-point or thermal part, and no spin–orbit coupling. The cell is neutral, and the surface has no defects but those named."}, "known_errors": ["Against 87 measured barriers on flat faces, mostly of metals, r²SCAN+rVV10's median error is 26% (0.08 eV), more often too high than too low, which misses our mark of 20%. Between cases that share an adatom or a substrate and differ by over 0.1 eV, it has the right order in 169 of 186 pairs, with a mean error of 47% of the mean difference. The measurements have errors too, and those of different laboratories sometimes differ severalfold. On the 67 that all three have, the median errors are 25% in r²SCAN+rVV10, 26% in PBEsol and 19% in RPBE.", "Against 26 measured adsorption energies of metal atoms, nearly all on metals, r²SCAN+rVV10's median error is 26% (0.53 eV; always guessing the measured median gives 15%), and it binds too strongly in 21. That misses our mark of 10%.", "A harder search from other starts, begun on another potential, was made for 24 random cases of this sort. It changed none of 31 barriers by over 0.03 eV, and 2 more had a value in only one of the searches. Rearranged structures are only met by chance, and it met one over 0.1 eV below the usual search's lowest in 1 of those cases. In one its lowest site was 1.6 eV (20%) higher.", "In 15 random cases on flat metals, two more layers with a finer k-mesh and more vacuum changed barriers by a mean of 0.01 eV (2% of their mean size) and at most 0.03 eV, and adsorption energies by a mean of 0.04 eV (1% or less of their mean size) and at most 0.14 eV. In 1 case the larger cell gave no barrier. In one more the two cells' lowest sites were unlike structures, 2.8 eV apart.", "In 11 random cases on flat metals, a wider cell changed barriers by a mean of 0.01 eV (3% of their mean size) and at most 0.07 eV, and adsorption energies by a mean of 0.04 eV (1% of their mean size) and at most 0.11 eV. In one more the two cells' lowest sites were unlike structures, 1.1 eV apart."], "meanings": "An adsorption energy is from the clean slab and the free atom, and is negative where the atom binds. A barrier for hopping is the highest saddle on the lowest route that was found from the adatom's lowest site to a copy of it, less that site's energy. A structure counts as rearranged, and not as a site, if an atom of the slab has left its place, or if the adatom lies over 2 Å below where it would touch the slab from above (by covalent radii).", "energies_eV": {"barrier for hopping, in the easiest direction": {"r²SCAN+rVV10": 0.709, "PBEsol": 0.722, "RPBE": 0.682}, "adsorption energy": {"r²SCAN+rVV10": -6.796, "PBEsol": -7.496, "RPBE": -6.064}}, "agreement_between_methods": ["The barrier for hopping spans 0.040 eV among these 3 methods, or 6% of their mean size.", "The adsorption energy spans 1.432 eV among these 3 methods, or 21% of their mean size.", "They agree on the sign of each energy that more than one of them gives."], "rates_per_second": {"about": "At 25, 100, 250 and 400 °C, for crossing one copy of that saddle from the site that its barrier counts from, by transition-state theory with no tunnelling or recrossing. Every method takes r²SCAN+rVV10's prefactors, which treat the adatom alone, on a held slab, as a quantum harmonic oscillator. The prefactors haven't been checked against measurements, and an error of 0.1 eV in a barrier changes a rate 49-fold at 25 °C and 5.6-fold at 400 °C.", "hopping, in the easiest direction": {"prefactor": "2.8e12, 2.8e12, 2.8e12, 2.8e12 (from vibrations of 2.9, 2.9 and 5.4 THz at the site, and 3.3 and 5.0 THz across the saddle)", "r²SCAN+rVV10": "2.9e0, 7.4e2, 4.1e5, 1.4e7", "PBEsol": "1.7e0, 4.9e2, 3.1e5, 1.1e7", "RPBE": "8.3e0, 1.7e3, 7.5e5, 2.2e7", "fastest_over_slowest": "4.7, 3.5, 2.4, 2"}}, "routes_in_r²SCAN+rVV10": {"barrier for hopping, in the easiest direction": "Routes of this height span the whole plane. On the corrected potential one of them has 2 moves, of 1.6 and 1.6 Å, and advances by (1.4, -2.4) Å."}, "sites_and_saddles_in_r²SCAN+rVV10": {"lowest site": {"place": "an hcp hollow (above an atom of the second layer)", "nearest_neighbours_A": "3 Re at 2.44", "height_over_the_clean_slab's_outermost_atom_A": 1.87, "most_displaced_atom_of_the_slab": "Re, by 0.13 Å", "adatom's_Bader_charge_e": -0.59, "adatom's_Hirshfeld_moment_muB": 0.0, "change_in_the_work_function_eV": -0.33, "atoms_around_the_adatom_A": "Ir 0.00 0.00 0.00; Re 0.00 1.68 -1.77; Re -1.46 -0.84 -1.77; Re 1.46 -0.84 -1.77; Re 2.76 1.59 -1.88; Re 0.00 -3.19 -1.88; Re -2.76 1.59 -1.88; Re 0.00 0.00 -3.87"}, "saddle of the hop": {"energy_over_the_lowest_site_eV": 0.709, "place": "0.2 Å from a bridge", "nearest_neighbours_A": "2 Re at 2.39, 1 Re at 2.74", "height_over_the_clean_slab's_outermost_atom_A": 1.84, "most_displaced_atom_of_the_slab": "Re, by 0.21 Å", "adatom's_Bader_charge_e": -0.63, "adatom's_Hirshfeld_moment_muB": 0.29, "cell's_moment_muB": 0.59, "change_in_the_work_function_eV": -0.29, "adatom's_rough_share_of_the_motion_along_the_path": 0.89, "atoms_around_the_adatom_A": "Ir 0.00 0.00 0.00; Re 0.98 1.25 -1.79; Re -0.60 -1.47 -1.79; Re -1.86 1.08 -1.70; Re 2.23 -1.29 -1.80; Re -0.51 3.49 -1.85; Re -3.28 -1.30 -1.85; Re 0.87 -0.50 -3.86"}, "other site 1": {"energy_over_the_lowest_site_eV": 0.59, "place": "an fcc hollow (above no atom of the second layer)", "nearest_neighbours_A": "3 Re at 2.46", "height_over_the_clean_slab's_outermost_atom_A": 1.91, "most_displaced_atom_of_the_slab": "Re, by 0.16 Å", "adatom's_Bader_charge_e": -0.63, "adatom's_Hirshfeld_moment_muB": 0.0, "change_in_the_work_function_eV": -0.32, "atoms_around_the_adatom_A": "Ir 0.00 0.00 0.00; Re 0.00 -1.69 -1.79; Re 1.46 0.84 -1.79; Re -1.46 0.84 -1.79; Re 2.76 -1.59 -1.92; Re -2.76 -1.59 -1.92; Re 0.00 3.19 -1.92"}}, "clean_surface": {"work_function_eV": {"r²SCAN+rVV10": 5.11, "PBEsol": 5.07, "RPBE": 4.8}, "top_layer's_d_band_centre_from_the_Fermi_level_eV": {"r²SCAN+rVV10": {"Re": -0.39}}}, "free_atom": {"moment_muB": {"r²SCAN+rVV10": 3.0, "PBEsol": 3.0, "RPBE": 3.0}}, "run_times": ["r²SCAN+rVV10 relaxation of a bulk metal in the DFT code (2 atoms): 15 s on 8 vCPUs (AMD EPYC).", "r²SCAN+rVV10 relaxation of a clean slab (64 atoms): 492 s on 16 vCPUs (AMD EPYC).", "search for sites and paths on the learned potential PET-MAD-S v1.6.0 (65 atoms): 169 s on 8 vCPUs (Intel Xeon).", "r²SCAN+rVV10 single points that steer the search in the DFT code, 2 runs (65 atoms): 18 to 24 s each on one H100.", "search for sites and paths on the learned potential PET-MAD-S v1.6.0, corrected to the DFT points so far, 3 runs (65 atoms): 87 to 315 s each on 8 vCPUs (AMD EPYC).", "r²SCAN+rVV10 points that settle a minimum, and its search for lower states, in the DFT code, 2 runs (65 atoms): 47 to 50 s each on one H100.", "r²SCAN+rVV10 points that settle a saddle, and its search for lower states, in the DFT code (65 atoms): 73 s on one H100.", "r²SCAN+rVV10 single point of a clean slab, with the search for lower states, in the DFT code (64 atoms): 41 s on one H100.", "r²SCAN+rVV10 states of a free atom in the DFT code (1 atoms): 242 s on 8 vCPUs (AMD EPYC).", "r²SCAN+rVV10 single points for the adatom's vibrations in the DFT code, 2 runs (65 atoms): 38 to 63 s each on one H100.", "PBEsol relaxation of a bulk metal in the DFT code (2 atoms): 9 s on 8 vCPUs (AMD EPYC).", "PBEsol relaxation of a clean slab, 2 runs (64 atoms): 19 to 189 s each on 16 vCPUs (AMD EPYC).", "PBEsol single point of a clean slab, with the search for lower states, in the DFT code (64 atoms): 184 s on 16 vCPUs (AMD EPYC).", "PBEsol states of a free atom in the DFT code (1 atoms): 30 s on 8 vCPUs (AMD EPYC).", "PBEsol points that settle a minimum, and its search for lower states, in the DFT code (65 atoms): 34 s on one H100.", "PBEsol points that settle a saddle, and its search for lower states, in the DFT code (65 atoms): 32 s on one H100.", "RPBE relaxation of a bulk metal in the DFT code (2 atoms): 8 s on 8 vCPUs (AMD EPYC).", "RPBE relaxation of a clean slab, 2 runs (64 atoms): 14 to 177 s each on 16 vCPUs (AMD EPYC).", "RPBE single point of a clean slab, with the search for lower states, in the DFT code (64 atoms): 188 s on 16 vCPUs (AMD EPYC).", "RPBE states of a free atom in the DFT code (1 atoms): 49 s on 8 vCPUs (AMD EPYC).", "RPBE points that settle a minimum, and its search for lower states, in the DFT code (65 atoms): 31 s on one H100.", "RPBE points that settle a saddle, and its search for lower states, in the DFT code (65 atoms): 40 s on one H100."]}